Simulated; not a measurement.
{"material": "amorphous Sc₀.₆Ti₀.₄O₁.₂₄N₀.₃₁ on GaN", "family": "amorphous insulators on GaN and silicon carbide", "design": {"channel": "GaN", "host": "Sc", "guest": "Ti", "share": 0.4, "nitrogen": 0.2}, "what": "one periodic stack of partly crystallised Sc₀.₆Ti₀.₄O₁.₂₄N₀.₃₁ and GaN(0001), with two interfaces", "formula": "Ga120Sc27Ti18H18N135O63", "method": "Quenched from the melt with the learned potential PET-MAD, and partly relaxed in r²SCAN with the channel's inner planes held. The barriers use this stack's line-up, HSE06 edges for the channel, and dielectric-dependent PBE0 edges for the vibrating glass. The channel is two mirrored halves, whose backs are capped with hydrogen and face each other across a gap.", "check_against_measurements": {"summary": "Barriers for holes were compared with 18 photoemission values from three groups, mostly of simple oxides on GaN. A change of insulator within one group's values was 0.63 eV off, against 1.03 eV for predicting no change, but among the metal oxides alone it was hardly better than predicting no change. Barriers for electrons failed the same check (1.6 eV off, no better than no change), and oxynitrides, the interface's own dipole and the other properties are unchecked.", "properties": {"barrier for holes": {"bar": "missed, with an error in a change of 0.63 eV, where 0.5 was allowed and predicting no change gives 1.03", "least_change_taken_as_resolved": "0.65 eV"}}, "failed": {"barrier for electrons": "an error in a change of 1.63 eV, against a bar of 0.50 and 1.60 for predicting no change"}}, "known_limit": "Against 12 measured cases on GaN and SiC, ten of this method's conduction edges were within about 0.8 eV, as often high as low. MgO's was about 3 eV too low, and that of an oxide of Al and Ti 1.5 eV too high. So a change in the barrier for electrons between insulators was no better than predicting none.", "caveats": ["By our own rule, a cell is partly crystallised if its cations' strongest Bragg peak is over half a perfect crystal's. Glassy ones have 0.15 to 0.4 of it, and some lie between.", "The hybrid's gaps of these glasses can miss those of real films by about 2 eV either way. Silica's is 9.9 eV against a measured 8.9 (Afanas'ev and Stesmans, 2000), and MgO's barriers on GaN are 2.3 eV for holes and 0.1 for electrons, against a measured 1.2 and 2.8 (Supardan and colleagues, 2019)."], "quench_ps": 13.8, "partly_crystallised": true, "strongest_bragg_peak_of_the_cations": 0.543, "barriers_ev": {"electrons": 0.644, "holes": 0.22}, "r2scan_gap_at_one_k_point_ev": 2.063, "largest_force_left_ev_angstrom": 0.058, "structure_from_learned_potential": {"lattice_angstrom": [[9.567, 5.524, 0.0], [-9.567, 5.524, 0.0], [0.0, 0.0, 46.377]], "sites_fractional": [["Ga", 0.9965, 0.5046, 0.6036], ["Ga", 0.1621, 0.8366, 0.604], ["Ga", 0.9958, 0.0027, 0.604], ["Ga", 0.1632, 0.3366, 0.6041], ["Ga", 0.3293, 0.6686, 0.6046], ["Ga", 0.3308, 0.1704, 0.6049], ["Ga", 0.4961, 0.5052, 0.6045], ["Ga", 0.6598, 0.834, 0.6053], ["Ga", 0.4972, 0.0057, 0.6064], ["Ga", 0.6645, 0.3375, 0.6044], ["Ga", 0.8323, 0.6718, 0.6047], ["Ga", 0.8318, 0.1698, 0.6042], ["N", 0.1651, 0.671, 0.5906], ["N", 0.3308, 0.0041, 0.5913], ["N", 0.165, 0.1704, 0.5909], ["N", 0.3301, 0.5032, 0.5909], ["N", 0.4955, 0.8374, 0.592], ["N", 0.497, 0.3375, 0.5916], ["N", 0.6634, 0.6695, 0.5911], ["N", 0.8262, 0.0001, 0.5911], ["N", 0.664, 0.1694, 0.5916], ["N", 0.8296, 0.5034, 0.5904], ["N", 0.9974, 0.8373, 0.5902], ["N", 0.9978, 0.3372, 0.5904], ["Ga", 0.1668, 0.6673, 0.5487], ["Ga", 0.3333, 0.0005, 0.5492], ["Ga", 0.1667, 0.1671, 0.5489], ["Ga", 0.333, 0.5004, 0.5488], ["Ga", 0.4996, 0.8342, 0.5494], ["Ga", 0.4995, 0.3338, 0.5491], ["Ga", 0.6665, 0.6672, 0.549], ["Ga", 0.8322, 0.9997, 0.5489], ["Ga", 0.6662, 0.1667, 0.5492], ["Ga", 0.8328, 0.5004, 0.5487], ["Ga", 0.9997, 0.8336, 0.5486], ["Ga", 0.9998, 0.3338, 0.5486], ["N", 0.0, 0.5, 0.5352], ["N", 0.1667, 0.8333, 0.5352], ["N", 0.0, 0.0, 0.5352], ["N", 0.1667, 0.3333, 0.5352], ["N", 0.3333, 0.6667, 0.5352], ["N", 0.3333, 0.1667, 0.5352], ["N", 0.5, 0.5, 0.5352], ["N", 0.6667, 0.8333, 0.5352], ["N", 0.5, 0.0, 0.5352], ["N", 0.6667, 0.3333, 0.5352], ["N", 0.8333, 0.6667, 0.5352], ["N", 0.8333, 0.1667, 0.5352], ["Ga", 0.0, 0.5, 0.493], ["Ga", 0.1667, 0.8333, 0.493], ["Ga", 0.0, 0.0, 0.493], ["Ga", 0.1667, 0.3333, 0.493], ["Ga", 0.3333, 0.6667, 0.493], ["Ga", 0.3333, 0.1667, 0.493], ["Ga", 0.5, 0.5, 0.493], ["Ga", 0.6667, 0.8333, 0.493], ["Ga", 0.5, 0.0, 0.493], ["Ga", 0.6667, 0.3333, 0.493], ["Ga", 0.8333, 0.6667, 0.493], ["Ga", 0.8333, 0.1667, 0.493], ["N", 0.1667, 0.6667, 0.4792], ["N", 0.3333, 1.0, 0.4792], ["N", 0.1667, 0.1667, 0.4792], ["N", 0.3333, 0.5, 0.4792], ["N", 0.5, 0.8333, 0.4792], ["N", 0.5, 0.3333, 0.4792], ["N", 0.6667, 0.6667, 0.4792], ["N", 0.8333, 1.0, 0.4792], ["N", 0.6667, 0.1667, 0.4792], ["N", 0.8333, 0.5, 0.4792], ["N", 0.0, 0.8333, 0.4792], ["N", 1.0, 0.3333, 0.4792], ["Ga", 0.1667, 0.6667, 0.437], ["Ga", 0.3333, 1.0, 0.437], ["Ga", 0.1667, 0.1667, 0.437], ["Ga", 0.3333, 0.5, 0.437], ["Ga", 0.5, 0.8333, 0.437], ["Ga", 0.5, 0.3333, 0.437], ["Ga", 0.6667, 0.6667, 0.437], ["Ga", 0.8333, 1.0, 0.437], ["Ga", 0.6667, 0.1667, 0.437], ["Ga", 0.8333, 0.5, 0.437], ["Ga", 0.0, 0.8333, 0.437], ["Ga", 1.0, 0.3333, 0.437], ["N", 0.0, 0.5, 0.4232], ["N", 0.1667, 0.8333, 0.4232], ["N", 0.0, 0.0, 0.4232], ["N", 0.1667, 0.3333, 0.4232], ["N", 0.3333, 0.6667, 0.4232], ["N", 0.3333, 0.1667, 0.4232], ["N", 0.5, 0.5, 0.4232], ["N", 0.6667, 0.8333, 0.4232], ["N", 0.5, 0.0, 0.4232], ["N", 0.6667, 0.3333, 0.4232], ["N", 0.8333, 0.6667, 0.4232], ["N", 0.8333, 0.1667, 0.4232], ["Ga", 0.0, 0.5, 0.381], ["Ga", 0.1667, 0.8333, 0.381], ["Ga", 0.0, 0.0, 0.381], ["Ga", 0.1667, 0.3333, 0.381], ["Ga", 0.3333, 0.6667, 0.381], ["Ga", 0.3333, 0.1667, 0.381], ["Ga", 0.5, 0.5, 0.381], ["Ga", 0.6667, 0.8333, 0.381], ["Ga", 0.5, 0.0, 0.381], ["Ga", 0.6667, 0.3333, 0.381], ["Ga", 0.8333, 0.6667, 0.381], ["Ga", 0.8333, 0.1667, 0.381], ["N", 0.1667, 0.6667, 0.3672], ["N", 0.3333, 1.0, 0.3672], ["N", 0.1667, 0.1667, 0.3672], ["N", 0.3333, 0.5, 0.3672], ["N", 0.5, 0.8333, 0.3672], ["N", 0.5, 0.3333, 0.3672], ["N", 0.6667, 0.6667, 0.3672], ["N", 0.8333, 1.0, 0.3672], ["N", 0.6667, 0.1667, 0.3672], ["N", 0.8333, 0.5, 0.3672], ["N", 0.0, 0.8333, 0.3672], ["N", 1.0, 0.3333, 0.3672], ["H", 0.3333, 1.0, 0.3452], ["H", 0.1667, 0.1667, 0.3452], ["H", 0.3333, 0.5, 0.3452], ["H", 0.5, 0.8333, 0.3452], ["H", 0.6667, 0.6667, 0.3452], ["H", 0.6667, 0.1667, 0.3452], ["H", 0.8333, 0.5, 0.3452], ["H", 0.0, 0.8333, 0.3452], ["H", 1.0, 0.3333, 0.3452], ["Ga", 0.0032, 0.501, 0.0011], ["Ga", 0.169, 0.8326, 0.9998], ["Ga", 0.0, 0.9983, 0.0003], ["Ga", 0.1686, 0.3357, 0.0005], ["Ga", 0.3369, 0.6679, 0.0005], ["Ga", 0.336, 0.1684, 0.0008], ["Ga", 0.5037, 0.5031, 0.0], ["Ga", 0.6731, 0.8359, 0.9986], ["Ga", 0.5026, 0.0005, 0.0003], ["Ga", 0.67, 0.3346, 0.0002], ["Ga", 0.8375, 0.6672, 0.0001], ["Ga", 0.8338, 0.1648, 0.0003], ["N", 0.1708, 0.6686, 0.0142], ["N", 0.3346, 0.0004, 0.0137], ["N", 0.1674, 0.1674, 0.0132], ["N", 0.336, 0.5017, 0.0142], ["N", 0.5043, 0.8338, 0.0133], ["N", 0.5029, 0.3355, 0.0137], ["N", 0.6709, 0.6683, 0.0134], ["N", 0.8362, 0.0005, 0.0142], ["N", 0.6676, 0.1667, 0.0143], ["N", 0.8358, 0.5006, 0.0141], ["N", 0.0037, 0.8335, 0.0141], ["N", 0.0007, 0.3322, 0.014], ["Ga", 0.1675, 0.6672, 0.0562], ["Ga", 0.3334, 0.9998, 0.0559], ["Ga", 0.1665, 0.1667, 0.0558], ["Ga", 0.3338, 0.5003, 0.0561], ["Ga", 0.5009, 0.8334, 0.0557], ["Ga", 0.5007, 0.3339, 0.0559], ["Ga", 0.6674, 0.6672, 0.0556], ["Ga", 0.8336, 0.9999, 0.056], ["Ga", 0.6669, 0.1667, 0.0561], ["Ga", 0.8334, 0.5001, 0.0561], ["Ga", 0.0005, 0.8332, 0.056], ["Ga", 1.0, 0.3329, 0.0561], ["N", 0.0, 0.5, 0.0698], ["N", 0.1667, 0.8333, 0.0698], ["N", 0.0, 0.0, 0.0698], ["N", 0.1667, 0.3333, 0.0698], ["N", 0.3333, 0.6667, 0.0698], ["N", 0.3333, 0.1667, 0.0698], ["N", 0.5, 0.5, 0.0698], ["N", 0.6667, 0.8333, 0.0698], ["N", 0.5, 0.0, 0.0698], ["N", 0.6667, 0.3333, 0.0698], ["N", 0.8333, 0.6667, 0.0698], ["N", 0.8333, 0.1667, 0.0698], ["Ga", 0.0, 0.5, 0.112], ["Ga", 0.1667, 0.8333, 0.112], ["Ga", 0.0, 0.0, 0.112], ["Ga", 0.1667, 0.3333, 0.112], ["Ga", 0.3333, 0.6667, 0.112], ["Ga", 0.3333, 0.1667, 0.112], ["Ga", 0.5, 0.5, 0.112], ["Ga", 0.6667, 0.8333, 0.112], ["Ga", 0.5, 0.0, 0.112], ["Ga", 0.6667, 0.3333, 0.112], ["Ga", 0.8333, 0.6667, 0.112], ["Ga", 0.8333, 0.1667, 0.112], ["N", 0.1667, 0.6667, 0.1258], ["N", 0.3333, 1.0, 0.1258], ["N", 0.1667, 0.1667, 0.1258], ["N", 0.3333, 0.5, 0.1258], ["N", 0.5, 0.8333, 0.1258], ["N", 0.5, 0.3333, 0.1258], ["N", 0.6667, 0.6667, 0.1258], ["N", 0.8333, 1.0, 0.1258], ["N", 0.6667, 0.1667, 0.1258], ["N", 0.8333, 0.5, 0.1258], ["N", 0.0, 0.8333, 0.1258], ["N", 1.0, 0.3333, 0.1258], ["Ga", 0.1667, 0.6667, 0.168], ["Ga", 0.3333, 1.0, 0.168], ["Ga", 0.1667, 0.1667, 0.168], ["Ga", 0.3333, 0.5, 0.168], ["Ga", 0.5, 0.8333, 0.168], ["Ga", 0.5, 0.3333, 0.168], ["Ga", 0.6667, 0.6667, 0.168], ["Ga", 0.8333, 1.0, 0.168], ["Ga", 0.6667, 0.1667, 0.168], ["Ga", 0.8333, 0.5, 0.168], ["Ga", 0.0, 0.8333, 0.168], ["Ga", 1.0, 0.3333, 0.168], ["N", 0.0, 0.5, 0.1818], ["N", 0.1667, 0.8333, 0.1818], ["N", 0.0, 0.0, 0.1818], ["N", 0.1667, 0.3333, 0.1818], ["N", 0.3333, 0.6667, 0.1818], ["N", 0.3333, 0.1667, 0.1818], ["N", 0.5, 0.5, 0.1818], ["N", 0.6667, 0.8333, 0.1818], ["N", 0.5, 0.0, 0.1818], ["N", 0.6667, 0.3333, 0.1818], ["N", 0.8333, 0.6667, 0.1818], ["N", 0.8333, 0.1667, 0.1818], ["Ga", 0.0, 0.5, 0.224], ["Ga", 0.1667, 0.8333, 0.224], ["Ga", 0.0, 0.0, 0.224], ["Ga", 0.1667, 0.3333, 0.224], ["Ga", 0.3333, 0.6667, 0.224], ["Ga", 0.3333, 0.1667, 0.224], ["Ga", 0.5, 0.5, 0.224], ["Ga", 0.6667, 0.8333, 0.224], ["Ga", 0.5, 0.0, 0.224], ["Ga", 0.6667, 0.3333, 0.224], ["Ga", 0.8333, 0.6667, 0.224], ["Ga", 0.8333, 0.1667, 0.224], ["N", 0.1667, 0.6667, 0.2378], ["N", 0.3333, 1.0, 0.2378], ["N", 0.1667, 0.1667, 0.2378], ["N", 0.3333, 0.5, 0.2378], ["N", 0.5, 0.8333, 0.2378], ["N", 0.5, 0.3333, 0.2378], ["N", 0.6667, 0.6667, 0.2378], ["N", 0.8333, 1.0, 0.2378], ["N", 0.6667, 0.1667, 0.2378], ["N", 0.8333, 0.5, 0.2378], ["N", 0.0, 0.8333, 0.2378], ["N", 1.0, 0.3333, 0.2378], ["H", 0.3333, 1.0, 0.2598], ["H", 0.1667, 0.1667, 0.2598], ["H", 0.3333, 0.5, 0.2598], ["H", 0.5, 0.8333, 0.2598], ["H", 0.6667, 0.6667, 0.2598], ["H", 0.6667, 0.1667, 0.2598], ["H", 0.8333, 0.5, 0.2598], ["H", 0.0, 0.8333, 0.2598], ["H", 1.0, 0.3333, 0.2598], ["O", 0.853, 0.1911, 0.644], ["Ti", 0.7241, 0.3695, 0.7233], ["O", 0.1295, 0.0313, 0.7465], ["Sc", 0.1638, 0.3863, 0.724], ["N", 0.874, 0.51, 0.9106], ["N", 0.0001, 0.8218, 0.9124], ["Ti", 0.5037, 0.6725, 0.6723], ["Sc", 0.1639, 0.993, 0.9375], ["N", 0.8347, 0.535, 0.6938], ["Sc", 0.4894, 0.1655, 0.6741], ["Ti", 0.1439, 0.5257, 0.6658], ["N", 0.6941, 0.846, 0.9578], ["Sc", 0.347, 0.8418, 0.933], ["Sc", 0.1607, 0.1938, 0.7747], ["N", 0.0187, 0.5068, 0.9602], ["O", 0.223, 0.1583, 0.8123], ["O", 0.7328, 0.5383, 0.8582], ["Sc", 0.5248, 0.6779, 0.9344], ["Ti", 0.8708, 0.5274, 0.8382], ["Sc", 0.5149, 0.1708, 0.9372], ["N", 0.9892, 0.0158, 0.6443], ["O", 0.3034, 0.3646, 0.7488], ["O", 0.152, 0.6703, 0.6871], ["Sc", 0.6862, 0.5026, 0.9015], ["O", 0.0253, 0.367, 0.6887], ["Sc", 0.6558, 0.6432, 0.8303], ["O", 0.3335, 0.6658, 0.959], ["N", 0.1364, 0.1709, 0.6929], ["O", 0.6373, 0.8085, 0.6459], ["Ti", 0.8408, 0.8474, 0.9347], ["O", 0.6624, 0.3402, 0.6447], ["Ti", 0.4142, 0.2542, 0.823], ["O", 0.5224, 0.8507, 0.9172], ["Sc", 0.0099, 0.541, 0.7664], ["O", 0.3554, 0.877, 0.7499], ["O", 0.9065, 0.3931, 0.85], ["O", 0.5824, 0.2384, 0.7452], ["O", 0.4798, 0.0124, 0.646], ["O", 0.4412, 0.78, 0.6966], ["O", 0.8381, 0.8488, 0.7382], ["O", 0.1622, 0.3419, 0.6446], ["O", 0.5556, 0.4402, 0.8115], ["O", 0.859, 0.5349, 0.7995], ["O", 0.0256, 0.3525, 0.9124], ["O", 0.4926, 0.5079, 0.9602], ["Ti", 0.0132, 0.1744, 0.9026], ["Ti", 0.9985, 0.0485, 0.7213], ["Sc", 0.5475, 0.0762, 0.7709], ["N", 0.3098, 0.9935, 0.6937], ["Ti", 0.9857, 0.6606, 0.9356], ["O", 0.9985, 0.9739, 0.9605], ["Ti", 0.6863, 0.8334, 0.7626], ["O", 0.9916, 0.8388, 0.6929], ["Sc", 0.1604, 0.005, 0.668], ["O", 0.041, 0.4188, 0.7915], ["N", 0.6934, 0.5204, 0.7437], ["O", 0.5045, 0.6862, 0.7473], ["O", 0.1839, 0.4811, 0.8573], ["O", 0.3531, 0.5043, 0.9106], ["O", 0.3398, 0.3273, 0.8592], ["O", 0.0296, 0.6693, 0.8564], ["Sc", 0.1946, 0.9023, 0.7307], ["Sc", 0.862, 0.1943, 0.7745], ["O", 0.8606, 0.6753, 0.96], ["O", 0.174, 0.6524, 0.9141], ["Sc", 0.0328, 0.3303, 0.8291], ["O", 0.6763, 0.159, 0.9168], ["N", 0.6408, 0.6639, 0.6929], ["O", 0.6747, 0.3263, 0.9604], ["O", 0.8644, 0.0238, 0.6923], ["Sc", 0.0474, 0.5165, 0.8832], ["O", 0.4936, 0.3195, 0.911], ["Ti", 0.3464, 0.487, 0.8699], ["O", 0.4991, 0.6228, 0.8536], ["Ti", 0.975, 0.6689, 0.6683], ["O", 0.3369, 0.1723, 0.9603], ["N", 0.8502, 0.0088, 0.9135], ["O", 0.4852, 0.509, 0.6454], ["Ti", 0.9935, 0.1607, 0.6651], ["N", 0.9862, 0.155, 0.8028], ["O", 0.7171, 0.2308, 0.7921], ["Sc", 0.3465, 0.345, 0.938], ["N", 0.9982, 0.5185, 0.6445], ["O", 0.1563, 0.8395, 0.6444], ["O", 0.8715, 0.3798, 0.7438], ["O", 0.0143, 0.1784, 0.8638], ["O", 0.8888, 0.8356, 0.8474], ["Sc", 0.8365, 0.3297, 0.9376], ["O", 0.0099, 0.7125, 0.7437], ["Sc", 0.6605, 0.509, 0.6671], ["Ti", 0.3748, 0.7331, 0.7345], ["O", 0.8197, 0.1579, 0.9607], ["O", 0.3363, 0.4976, 0.6953], ["O", 0.1738, 0.8306, 0.9589], ["O", 0.4955, 0.9979, 0.9602], ["Ti", 0.0124, 0.8233, 0.8713], ["O", 0.202, 0.579, 0.7409], ["O", 0.462, 0.1833, 0.7927], ["Sc", 0.6533, 0.3725, 0.7832], ["O", 0.0113, 0.1954, 0.7429], ["O", 0.1515, 0.9953, 0.863], ["O", 0.6788, 0.2338, 0.6943], ["O", 0.1775, 0.1715, 0.9127], ["N", 0.8372, 0.6784, 0.6454], ["O", 0.1884, 0.3635, 0.9602], ["Sc", 0.3293, 0.8467, 0.6692], ["O", 0.3208, 0.6601, 0.6454], ["O", 0.692, 0.7656, 0.7972], ["N", 0.6837, 0.9959, 0.7634], ["O", 0.4572, 0.1743, 0.8512], ["O", 0.3383, 0.015, 0.9139], ["O", 0.4949, 0.3558, 0.6931], ["Sc", 0.3359, 0.1576, 0.8824], ["Ti", 0.1649, 0.5065, 0.942], ["Sc", 0.3208, 0.3359, 0.6695], ["O", 0.3301, 0.177, 0.646], ["Sc", 0.4933, 0.4939, 0.7278], ["O", 0.6916, 0.6786, 0.9141], ["Ti", 0.6935, 0.0077, 0.9331], ["Sc", 0.834, 0.3358, 0.6665], ["Ti", 0.8431, 0.6797, 0.7266], ["Sc", 0.0276, 0.0488, 0.8341], ["Sc", 0.8169, 0.843, 0.6687]]}, "structure_after_r2scan": {"lattice_angstrom": [[9.567, 5.524, 0.0], [-9.567, 5.524, 0.0], [0.0, 0.0, 46.377]], "sites_fractional": [["Ga", 0.9977, 0.5021, 0.604], ["Ga", 0.1637, 0.834, 0.6043], ["Ga", 0.997, 0.0001, 0.6044], ["Ga", 0.1645, 0.3339, 0.6044], ["Ga", 0.3301, 0.666, 0.6047], ["Ga", 0.3316, 0.1672, 0.6052], ["Ga", 0.4974, 0.5024, 0.6046], ["Ga", 0.6612, 0.8311, 0.6058], ["Ga", 0.4983, 0.0029, 0.6065], ["Ga", 0.6656, 0.3348, 0.6047], ["Ga", 0.8338, 0.6691, 0.6054], ["Ga", 0.8332, 0.1671, 0.6044], ["N", 0.166, 0.6686, 0.5907], ["N", 0.3321, 0.0017, 0.5914], ["N", 0.1661, 0.168, 0.591], ["N", 0.3314, 0.5009, 0.5909], ["N", 0.497, 0.8348, 0.5922], ["N", 0.498, 0.3347, 0.5917], ["N", 0.6647, 0.6673, 0.5913], ["N", 0.8273, 0.9976, 0.5913], ["N", 0.6653, 0.167, 0.5917], ["N", 0.8309, 0.501, 0.5906], ["N", 0.9988, 0.8348, 0.5904], ["N", 0.9992, 0.3349, 0.5906], ["Ga", 0.1667, 0.6671, 0.5489], ["Ga", 0.3333, 0.0003, 0.5493], ["Ga", 0.1668, 0.1669, 0.549], ["Ga", 0.3331, 0.5001, 0.5489], ["Ga", 0.4999, 0.834, 0.5496], ["Ga", 0.4997, 0.3335, 0.5493], ["Ga", 0.6668, 0.667, 0.5492], ["Ga", 0.8322, 0.9994, 0.5492], ["Ga", 0.6663, 0.1665, 0.5494], ["Ga", 0.833, 0.5004, 0.5489], ["Ga", 0.9998, 0.8334, 0.5488], ["Ga", 0.0001, 0.3337, 0.5488], ["N", 0.0, 0.5, 0.5352], ["N", 0.1667, 0.8333, 0.5352], ["N", 0.0, 0.0, 0.5352], ["N", 0.1667, 0.3333, 0.5352], ["N", 0.3333, 0.6667, 0.5352], ["N", 0.3333, 0.1667, 0.5352], ["N", 0.5, 0.5, 0.5352], ["N", 0.6667, 0.8333, 0.5352], ["N", 0.5, 0.0, 0.5352], ["N", 0.6667, 0.3333, 0.5352], ["N", 0.8333, 0.6667, 0.5352], ["N", 0.8333, 0.1667, 0.5352], ["Ga", 0.0, 0.5, 0.493], ["Ga", 0.1667, 0.8333, 0.493], ["Ga", 0.0, 0.0, 0.493], ["Ga", 0.1667, 0.3333, 0.493], ["Ga", 0.3333, 0.6667, 0.493], ["Ga", 0.3333, 0.1667, 0.493], ["Ga", 0.5, 0.5, 0.493], ["Ga", 0.6667, 0.8333, 0.493], ["Ga", 0.5, 0.0, 0.493], ["Ga", 0.6667, 0.3333, 0.493], ["Ga", 0.8333, 0.6667, 0.493], ["Ga", 0.8333, 0.1667, 0.493], ["N", 0.1667, 0.6667, 0.4792], ["N", 0.3333, 1.0, 0.4792], ["N", 0.1667, 0.1667, 0.4792], ["N", 0.3333, 0.5, 0.4792], ["N", 0.5, 0.8333, 0.4792], ["N", 0.5, 0.3333, 0.4792], ["N", 0.6667, 0.6667, 0.4792], ["N", 0.8333, 1.0, 0.4792], ["N", 0.6667, 0.1667, 0.4792], ["N", 0.8333, 0.5, 0.4792], ["N", 0.0, 0.8333, 0.4792], ["N", 1.0, 0.3333, 0.4792], ["Ga", 0.1667, 0.6667, 0.437], ["Ga", 0.3333, 1.0, 0.437], ["Ga", 0.1667, 0.1667, 0.437], ["Ga", 0.3333, 0.5, 0.437], ["Ga", 0.5, 0.8333, 0.437], ["Ga", 0.5, 0.3333, 0.437], ["Ga", 0.6667, 0.6667, 0.437], ["Ga", 0.8333, 1.0, 0.437], ["Ga", 0.6667, 0.1667, 0.437], ["Ga", 0.8333, 0.5, 0.437], ["Ga", 0.0, 0.8333, 0.437], ["Ga", 1.0, 0.3333, 0.437], ["N", 0.0, 0.5, 0.4232], ["N", 0.1667, 0.8333, 0.4232], ["N", 0.0, 0.0, 0.4232], ["N", 0.1667, 0.3333, 0.4232], ["N", 0.3333, 0.6667, 0.4232], ["N", 0.3333, 0.1667, 0.4232], ["N", 0.5, 0.5, 0.4232], ["N", 0.6667, 0.8333, 0.4232], ["N", 0.5, 0.0, 0.4232], ["N", 0.6667, 0.3333, 0.4232], ["N", 0.8333, 0.6667, 0.4232], ["N", 0.8333, 0.1667, 0.4232], ["Ga", 0.0, 0.5, 0.381], ["Ga", 0.1667, 0.8333, 0.381], ["Ga", 0.0, 0.0, 0.381], ["Ga", 0.1667, 0.3333, 0.381], ["Ga", 0.3333, 0.6667, 0.381], ["Ga", 0.3333, 0.1667, 0.381], ["Ga", 0.5, 0.5, 0.381], ["Ga", 0.6667, 0.8333, 0.381], ["Ga", 0.5, 0.0, 0.381], ["Ga", 0.6667, 0.3333, 0.381], ["Ga", 0.8333, 0.6667, 0.381], ["Ga", 0.8333, 0.1667, 0.381], ["N", 0.1667, 0.6667, 0.3672], ["N", 0.3333, 1.0, 0.3672], ["N", 0.1667, 0.1667, 0.3672], ["N", 0.3333, 0.5, 0.3672], ["N", 0.5, 0.8333, 0.3672], ["N", 0.5, 0.3333, 0.3672], ["N", 0.6667, 0.6667, 0.3672], ["N", 0.8333, 1.0, 0.3672], ["N", 0.6667, 0.1667, 0.3672], ["N", 0.8333, 0.5, 0.3672], ["N", 0.0, 0.8333, 0.3672], ["N", 1.0, 0.3333, 0.3672], ["H", 0.3333, 1.0, 0.3452], ["H", 0.1667, 0.1667, 0.3452], ["H", 0.3333, 0.5, 0.3452], ["H", 0.5, 0.8333, 0.3452], ["H", 0.6667, 0.6667, 0.3452], ["H", 0.6667, 0.1667, 0.3452], ["H", 0.8333, 0.5, 0.3452], ["H", 0.0, 0.8333, 0.3452], ["H", 1.0, 0.3333, 0.3452], ["Ga", 0.0027, 0.4991, 0.0011], ["Ga", 0.1684, 0.8309, 0.9997], ["Ga", 0.9996, 0.9959, 0.0001], ["Ga", 0.1682, 0.334, 0.0005], ["Ga", 0.3363, 0.6659, 0.0003], ["Ga", 0.3355, 0.1665, 0.0007], ["Ga", 0.5028, 0.5011, 0.9999], ["Ga", 0.6726, 0.8338, 0.9985], ["Ga", 0.5019, 0.9985, 0.0002], ["Ga", 0.6694, 0.3324, 0.0001], ["Ga", 0.8372, 0.6653, 0.9999], ["Ga", 0.8329, 0.1626, 0.0003], ["N", 0.1706, 0.6671, 0.0142], ["N", 0.3342, 0.9988, 0.0137], ["N", 0.167, 0.1658, 0.0132], ["N", 0.3355, 0.5002, 0.0143], ["N", 0.5038, 0.832, 0.0132], ["N", 0.5025, 0.3338, 0.0136], ["N", 0.6706, 0.6664, 0.0133], ["N", 0.8359, 0.9986, 0.0141], ["N", 0.667, 0.1647, 0.0143], ["N", 0.8352, 0.4987, 0.014], ["N", 0.0033, 0.8315, 0.0142], ["N", 0.0003, 0.3302, 0.014], ["Ga", 0.1675, 0.6672, 0.056], ["Ga", 0.3333, 0.9996, 0.0558], ["Ga", 0.1664, 0.1665, 0.0557], ["Ga", 0.3337, 0.5003, 0.056], ["Ga", 0.5009, 0.8332, 0.0555], ["Ga", 0.5007, 0.3338, 0.0557], ["Ga", 0.6674, 0.667, 0.0555], ["Ga", 0.8335, 0.9997, 0.0559], ["Ga", 0.6667, 0.1665, 0.056], ["Ga", 0.8334, 0.5, 0.056], ["Ga", 0.0005, 0.833, 0.0559], ["Ga", 0.9999, 0.3326, 0.056], ["N", 0.0, 0.5, 0.0698], ["N", 0.1667, 0.8333, 0.0698], ["N", 0.0, 0.0, 0.0698], ["N", 0.1667, 0.3333, 0.0698], ["N", 0.3333, 0.6667, 0.0698], ["N", 0.3333, 0.1667, 0.0698], ["N", 0.5, 0.5, 0.0698], ["N", 0.6667, 0.8333, 0.0698], ["N", 0.5, 0.0, 0.0698], ["N", 0.6667, 0.3333, 0.0698], ["N", 0.8333, 0.6667, 0.0698], ["N", 0.8333, 0.1667, 0.0698], ["Ga", 0.0, 0.5, 0.112], ["Ga", 0.1667, 0.8333, 0.112], ["Ga", 0.0, 0.0, 0.112], ["Ga", 0.1667, 0.3333, 0.112], ["Ga", 0.3333, 0.6667, 0.112], ["Ga", 0.3333, 0.1667, 0.112], ["Ga", 0.5, 0.5, 0.112], ["Ga", 0.6667, 0.8333, 0.112], ["Ga", 0.5, 0.0, 0.112], ["Ga", 0.6667, 0.3333, 0.112], ["Ga", 0.8333, 0.6667, 0.112], ["Ga", 0.8333, 0.1667, 0.112], ["N", 0.1667, 0.6667, 0.1258], ["N", 0.3333, 1.0, 0.1258], ["N", 0.1667, 0.1667, 0.1258], ["N", 0.3333, 0.5, 0.1258], ["N", 0.5, 0.8333, 0.1258], ["N", 0.5, 0.3333, 0.1258], ["N", 0.6667, 0.6667, 0.1258], ["N", 0.8333, 1.0, 0.1258], ["N", 0.6667, 0.1667, 0.1258], ["N", 0.8333, 0.5, 0.1258], ["N", 0.0, 0.8333, 0.1258], ["N", 1.0, 0.3333, 0.1258], ["Ga", 0.1667, 0.6667, 0.168], ["Ga", 0.3333, 1.0, 0.168], ["Ga", 0.1667, 0.1667, 0.168], ["Ga", 0.3333, 0.5, 0.168], ["Ga", 0.5, 0.8333, 0.168], ["Ga", 0.5, 0.3333, 0.168], ["Ga", 0.6667, 0.6667, 0.168], ["Ga", 0.8333, 1.0, 0.168], ["Ga", 0.6667, 0.1667, 0.168], ["Ga", 0.8333, 0.5, 0.168], ["Ga", 0.0, 0.8333, 0.168], ["Ga", 1.0, 0.3333, 0.168], ["N", 0.0, 0.5, 0.1818], ["N", 0.1667, 0.8333, 0.1818], ["N", 0.0, 0.0, 0.1818], ["N", 0.1667, 0.3333, 0.1818], ["N", 0.3333, 0.6667, 0.1818], ["N", 0.3333, 0.1667, 0.1818], ["N", 0.5, 0.5, 0.1818], ["N", 0.6667, 0.8333, 0.1818], ["N", 0.5, 0.0, 0.1818], ["N", 0.6667, 0.3333, 0.1818], ["N", 0.8333, 0.6667, 0.1818], ["N", 0.8333, 0.1667, 0.1818], ["Ga", 0.0, 0.5, 0.224], ["Ga", 0.1667, 0.8333, 0.224], ["Ga", 0.0, 0.0, 0.224], ["Ga", 0.1667, 0.3333, 0.224], ["Ga", 0.3333, 0.6667, 0.224], ["Ga", 0.3333, 0.1667, 0.224], ["Ga", 0.5, 0.5, 0.224], ["Ga", 0.6667, 0.8333, 0.224], ["Ga", 0.5, 0.0, 0.224], ["Ga", 0.6667, 0.3333, 0.224], ["Ga", 0.8333, 0.6667, 0.224], ["Ga", 0.8333, 0.1667, 0.224], ["N", 0.1667, 0.6667, 0.2378], ["N", 0.3333, 1.0, 0.2378], ["N", 0.1667, 0.1667, 0.2378], ["N", 0.3333, 0.5, 0.2378], ["N", 0.5, 0.8333, 0.2378], ["N", 0.5, 0.3333, 0.2378], ["N", 0.6667, 0.6667, 0.2378], ["N", 0.8333, 1.0, 0.2378], ["N", 0.6667, 0.1667, 0.2378], ["N", 0.8333, 0.5, 0.2378], ["N", 0.0, 0.8333, 0.2378], ["N", 1.0, 0.3333, 0.2378], ["H", 0.3333, 1.0, 0.2598], ["H", 0.1667, 0.1667, 0.2598], ["H", 0.3333, 0.5, 0.2598], ["H", 0.5, 0.8333, 0.2598], ["H", 0.6667, 0.6667, 0.2598], ["H", 0.6667, 0.1667, 0.2598], ["H", 0.8333, 0.5, 0.2598], ["H", 0.0, 0.8333, 0.2598], ["H", 1.0, 0.3333, 0.2598], ["O", 0.8568, 0.1857, 0.6441], ["Ti", 0.7278, 0.363, 0.7238], ["O", 0.1337, 0.0245, 0.7463], ["Sc", 0.1684, 0.3781, 0.7236], ["N", 0.873, 0.5046, 0.9109], ["N", 0.9997, 0.817, 0.9124], ["Ti", 0.5055, 0.6649, 0.6725], ["Sc", 0.1622, 0.9887, 0.9373], ["N", 0.8389, 0.5285, 0.6942], ["Sc", 0.4929, 0.1604, 0.6744], ["Ti", 0.1468, 0.5211, 0.6662], ["N", 0.6928, 0.8404, 0.9578], ["Sc", 0.3446, 0.8367, 0.9327], ["Sc", 0.1669, 0.187, 0.7745], ["N", 0.0176, 0.5015, 0.9604], ["O", 0.2267, 0.148, 0.812], ["O", 0.7379, 0.5356, 0.8583], ["Sc", 0.5242, 0.6727, 0.9338], ["Ti", 0.8744, 0.5216, 0.8383], ["Sc", 0.5145, 0.1658, 0.937], ["N", 0.9913, 0.0076, 0.6447], ["O", 0.3089, 0.3585, 0.7487], ["O", 0.1547, 0.665, 0.6875], ["Sc", 0.6854, 0.4974, 0.9011], ["O", 0.028, 0.3621, 0.6888], ["Sc", 0.6596, 0.6357, 0.8299], ["O", 0.3321, 0.6613, 0.9591], ["N", 0.1403, 0.1673, 0.6932], ["O", 0.6415, 0.8033, 0.6462], ["Ti", 0.84, 0.8419, 0.9346], ["O", 0.6652, 0.335, 0.6448], ["Ti", 0.4179, 0.2453, 0.8228], ["O", 0.5215, 0.8464, 0.9174], ["Sc", 0.0162, 0.5341, 0.7665], ["O", 0.3584, 0.8691, 0.7504], ["O", 0.9056, 0.3854, 0.8509], ["O", 0.5868, 0.2312, 0.7457], ["O", 0.4828, 0.007, 0.6461], ["O", 0.4424, 0.7724, 0.6969], ["O", 0.8429, 0.8416, 0.738], ["O", 0.1647, 0.3358, 0.6447], ["O", 0.5604, 0.4308, 0.8118], ["O", 0.8626, 0.5285, 0.7997], ["O", 0.0252, 0.3471, 0.9125], ["O", 0.4902, 0.5037, 0.9603], ["Ti", 0.0129, 0.1695, 0.9023], ["Ti", 0.0025, 0.0427, 0.7217], ["Sc", 0.5513, 0.0667, 0.7708], ["N", 0.314, 0.988, 0.6941], ["Ti", 0.9844, 0.6549, 0.9355], ["O", 0.9982, 0.9688, 0.9607], ["Ti", 0.69, 0.8248, 0.762], ["O", 0.9972, 0.8315, 0.6935], ["Sc", 0.1626, 0.9967, 0.6683], ["O", 0.0409, 0.4106, 0.7923], ["N", 0.6984, 0.5146, 0.7439], ["O", 0.5079, 0.6787, 0.7473], ["O", 0.1843, 0.4745, 0.8573], ["O", 0.3549, 0.4984, 0.9099], ["O", 0.3368, 0.3189, 0.859], ["O", 0.0342, 0.6636, 0.8563], ["Sc", 0.1973, 0.8935, 0.7311], ["Sc", 0.8677, 0.1883, 0.7742], ["O", 0.8606, 0.671, 0.9601], ["O", 0.1722, 0.6474, 0.9145], ["Sc", 0.0322, 0.3223, 0.8298], ["O", 0.6758, 0.1534, 0.9169], ["N", 0.641, 0.6571, 0.6931], ["O", 0.674, 0.3203, 0.9605], ["O", 0.8684, 0.0179, 0.6925], ["Sc", 0.049, 0.5115, 0.8832], ["O", 0.4931, 0.3144, 0.9111], ["Ti", 0.3476, 0.4805, 0.8694], ["O", 0.5037, 0.6145, 0.8537], ["Ti", 0.9779, 0.6617, 0.6689], ["O", 0.3363, 0.1686, 0.9603], ["N", 0.8499, 0.0033, 0.9138], ["O", 0.4883, 0.5026, 0.6455], ["Ti", 0.9943, 0.1522, 0.6655], ["N", 0.9919, 0.1491, 0.8027], ["O", 0.721, 0.2202, 0.7922], ["Sc", 0.3461, 0.3407, 0.9376], ["N", 0.0005, 0.5137, 0.6449], ["O", 0.1606, 0.8344, 0.6446], ["O", 0.8737, 0.3727, 0.7445], ["O", 0.0133, 0.1693, 0.8635], ["O", 0.8916, 0.8292, 0.847], ["Sc", 0.835, 0.3228, 0.9374], ["O", 0.0151, 0.7062, 0.7449], ["Sc", 0.6629, 0.502, 0.6673], ["Ti", 0.378, 0.7253, 0.7349], ["O", 0.8175, 0.1527, 0.9609], ["O", 0.3387, 0.4909, 0.6949], ["O", 0.1735, 0.8274, 0.959], ["O", 0.4936, 0.9928, 0.9603], ["Ti", 0.0136, 0.8162, 0.8712], ["O", 0.2053, 0.5694, 0.7413], ["O", 0.4673, 0.1727, 0.7934], ["Sc", 0.6598, 0.3635, 0.7836], ["O", 0.0175, 0.1905, 0.7431], ["O", 0.1529, 0.9883, 0.8633], ["O", 0.6827, 0.2287, 0.6945], ["O", 0.1761, 0.1666, 0.9128], ["N", 0.8395, 0.6721, 0.646], ["O", 0.1885, 0.3606, 0.9604], ["Sc", 0.3341, 0.8412, 0.6693], ["O", 0.3216, 0.655, 0.6453], ["O", 0.6967, 0.7588, 0.7968], ["N", 0.6886, 0.9876, 0.7629], ["O", 0.4605, 0.1696, 0.8519], ["O", 0.3377, 0.01, 0.9141], ["O", 0.4974, 0.3493, 0.6932], ["Sc", 0.3354, 0.1518, 0.8824], ["Ti", 0.163, 0.5018, 0.9422], ["Sc", 0.3224, 0.3291, 0.6694], ["O", 0.3315, 0.17, 0.6461], ["Sc", 0.497, 0.486, 0.7278], ["O", 0.6912, 0.6734, 0.9142], ["Ti", 0.6923, 0.0016, 0.933], ["Sc", 0.8378, 0.3298, 0.6668], ["Ti", 0.8503, 0.6737, 0.7275], ["Sc", 0.0308, 0.0415, 0.8337], ["Sc", 0.8186, 0.8354, 0.6694]]}, "definitions": "The barrier for holes is the channel's valence edge less the insulator's, and that for electrons is the insulator's conduction edge less the channel's. By our own rule, the glass's valence edge passes over one filled level for every 20 anions, which in oxides usually puts it 0.2 to 0.7 eV under the highest, and with nitrogen can put it further. Its conduction edge passes over up to as many empty levels that are spread over fewer than ten atoms.", "run_times": ["r²SCAN and HSE06 on the channel's crystal (4 atoms): 11 s on 16 vCPUs (Intel Xeon).", "melt, quench and vibrations of the glass with PET-MAD, 6 runs (107 atoms): 1,372 to 1,463 s each on 4 vCPUs (Intel Xeon).", "r²SCAN relaxation of the glass in the DFT code, 6 runs (107 atoms): 263 to 483 s each on 16 vCPUs (AMD EPYC, Intel Xeon).", "levels of the glass in the DFT code, once with HSE06 and twice with dielectric-dependent PBE0, 6 runs (107 atoms): 441 to 778 s each on 16 vCPUs (Intel Xeon).", "melt and quench of the insulator on the channel with PET-MAD, 10 runs (291 atoms): 574 to 1,604 s each on 16 vCPUs (AMD EPYC, Intel Xeon).", "r²SCAN relaxation of the stack in the DFT code, 10 runs (381 atoms): 339 to 1,363 s each on 16 vCPUs (Intel Xeon)."]}